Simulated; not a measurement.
{"formula": "KAlP4O12", "space_group": "C2/m", "property": "phonon spectrum", "method": {"name": "harmonic phonons by finite displacements in r²SCAN", "program": "The DFT code for the forces and phonopy 4.13 for the interpolation, with our own scripts for the force constants and sums", "known_error": "In our tests of r²SCAN on insulators without moments, the highest optical frequency at Γ, without any longitudinal shift, was typically 1.3% from the measured one (91 crystals) and the entropy at 298 K 1.2% (62), with nine in ten within about 6 and 4%, but one soft polar mode was 30% too low."}, "notes": ["The force constants are from frozen waves at 6 distinct wavevectors, on a superlattice that is at least 10 Å across.", "The LO–TO splitting is from Born charges and ε∞ found by perturbation theory with r²SCAN.", "The optical frequencies at Γ are without the shift of the longitudinal modes.", "The sums over the modes are given whether or not the crystal survives to each temperature, and leave out anharmonicity and thermal expansion.", "An instability between the calculated wavevectors could be missed, as could a weak one to a uniform strain.", "The Debye temperature is that of a Debye spectrum with the same mean frequency, and can lie far from the usual one, which rests on the sound waves.", "The dispersion's lines are in the reciprocal axes of the conventional cell, and run from Γ up to the wave that doubles the primitive cell. A point with * is interpolated, which is least sure for the lowest branches, and can make a real mode imaginary. At ζ = 0 the longitudinal modes have their shift for that direction. Only the lowest and the highest modes are listed, and … stands for the rest.", "Wavevectors q are in the reciprocal axes of the conventional cell.", "The remaining notes are on the crystal's structure and ground state.", "The gap in r²SCAN is typically 20 to 30% too narrow, by our tests."], "caution": "Some of these results are doubtful; see the notes after them.", "values": {"has_imaginary_modes": null, "highest_frequency_cm-1": 1355, "optical_frequencies_at_gamma_cm-1": [55, 77, 87, 89, 91, 98, 102, 104, 118, 119, 122, 124, 127, 147, 158, 158, 165, 168, 189, 197, 200, 200, 203, 212, 233, 234, 244, 247, 251, 251, 256, 272, 280, 305, 308, 309, 337, 340, 343, 356, 367, 380, 382, 383, 395, 401, 404, 410, 412, 419, 428, 448, 459, 462, 474, 481, 485, 494, 501, 533, 534, 538, 540, 546, 551, 560, 591, 600, 606, 609, 612, 616, 654, 724, 729, 741, 759, 770, 773, 777, 795, 884, 927, 972, 1029, 1042, 1065, 1082, 1099, 1101, 1112, 1115, 1122, 1164, 1166, 1171, 1199, 1209, 1226, 1230, 1237, 1291, 1297, 1298, 1330], "highest_longitudinal_frequency_at_gamma_cm-1": 1340, "frequencies_at_zone_boundary_cm-1": {"q = (1, 0, 0)": [18, 40, 45, 65, 69, 74, 80, 93, 104, 104, 107, 110, 118, 126, 136, 141, 148, 148, 156, 157, 167, 172, 190, 198, 204, 220, 223, 224, 233, 245, 250, 251, 255, 265, 266, 271, 304, 313, 321, 333, 334, 342, 359, 367, 370, 379, 382, 388, 407, 407, 410, 419, 431, 434, 440, 457, 458, 494, 494, 494, 504, 508, 513, 532, 539, 541, 548, 558, 566, 586, 590, 614, 614, 618, 629, 648, 728, 732, 746, 756, 770, 771, 771, 798, 883, 989, 990, 1018, 1052, 1078, 1092, 1093, 1099, 1104, 1121, 1127, 1139, 1187, 1188, 1208, 1212, 1220, 1230, 1237, 1281, 1309, 1310, 1333], "q = (1/2, 1/2, 0)": [39, 56, 59, 64, 72, 74, 81, 92, 93, 96, 101, 114, 115, 119, 133, 136, 149, 154, 160, 165, 166, 171, 178, 195, 214, 217, 232, 233, 234, 241, 246, 248, 248, 259, 273, 273, 301, 306, 329, 329, 337, 341, 367, 370, 374, 378, 379, 390, 404, 405, 406, 421, 423, 427, 452, 460, 477, 486, 489, 490, 504, 508, 526, 526, 538, 541, 554, 556, 559, 588, 596, 610, 616, 618, 632, 644, 728, 729, 744, 762, 768, 771, 776, 796, 884, 941, 1029, 1030, 1058, 1066, 1087, 1088, 1109, 1111, 1122, 1132, 1152, 1167, 1190, 1198, 1215, 1218, 1234, 1234, 1293, 1297, 1316, 1331], "q = (0, 0, 1/2)": [51, 60, 66, 78, 81, 83, 100, 107, 107, 111, 113, 117, 130, 139, 141, 146, 150, 164, 167, 179, 182, 192, 194, 218, 225, 232, 241, 246, 247, 254, 254, 257, 267, 269, 279, 280, 296, 296, 309, 331, 336, 346, 352, 360, 364, 367, 370, 379, 382, 394, 394, 420, 427, 430, 454, 455, 458, 461, 498, 501, 506, 508, 520, 528, 536, 548, 550, 554, 556, 583, 587, 596, 615, 621, 623, 646, 715, 744, 752, 756, 759, 782, 784, 807, 882, 934, 964, 1010, 1035, 1064, 1073, 1089, 1096, 1104, 1113, 1122, 1133, 1151, 1160, 1172, 1241, 1256, 1262, 1278, 1290, 1313, 1331, 1346], "q = (1, 0, 1/2)": [60, 63, 70, 75, 78, 84, 101, 102, 113, 115, 122, 126, 128, 133, 137, 137, 147, 152, 163, 180, 186, 190, 206, 213, 221, 235, 241, 241, 248, 252, 261, 262, 266, 273, 277, 279, 291, 308, 309, 329, 341, 342, 350, 356, 357, 373, 377, 378, 383, 396, 405, 411, 424, 428, 460, 461, 466, 467, 476, 490, 495, 507, 511, 522, 539, 550, 557, 560, 562, 578, 600, 603, 613, 614, 625, 642, 717, 739, 746, 758, 768, 780, 784, 805, 884, 914, 962, 1022, 1043, 1064, 1071, 1090, 1092, 1101, 1104, 1131, 1136, 1152, 1164, 1166, 1241, 1257, 1262, 1280, 1294, 1302, 1327, 1355], "q = (1/2, 1/2, 1/2)": [66, 71, 77, 78, 86, 90, 97, 107, 110, 112, 118, 122, 125, 135, 135, 136, 146, 159, 171, 171, 182, 188, 198, 201, 222, 229, 235, 246, 247, 249, 265, 267, 272, 273, 285, 286, 299, 301, 315, 319, 340, 347, 349, 350, 364, 367, 372, 377, 388, 389, 408, 409, 424, 426, 442, 449, 472, 480, 485, 499, 503, 515, 518, 524, 541, 545, 550, 553, 560, 583, 590, 599, 611, 617, 633, 637, 728, 729, 753, 757, 761, 781, 784, 805, 883, 921, 968, 1018, 1037, 1060, 1082, 1082, 1097, 1102, 1107, 1129, 1133, 1151, 1164, 1167, 1247, 1248, 1269, 1271, 1298, 1302, 1338, 1344]}, "dispersion_cm-1": {"(ζ, 0, 0)": {"ζ = 0": [0, 0, 0, 55, 79, 89, 91, 93, 98, 102, 104, 118, 119, 122, 124, 127, 147, "…", 1237, 1297, 1298, 1309, 1330], "ζ = 1/2*": [17, 34, 57, 61, 77, 82, 87, 90, 94, 103, 109, 111, 116, 120, 122, "…", 1237, 1287, 1306, 1309, 1332], "ζ = 1": [18, 40, 45, 65, 69, 74, 80, 93, 104, 104, 107, 110, 118, 126, 136, 141, "…", 1237, 1281, 1309, 1310, 1333]}, "(0, ζ, 0)": {"ζ = 0": [0, 0, 0, 55, 77, 87, 90, 91, 98, 102, 104, 118, 119, 122, 124, 135, 147, "…", 1237, 1291, 1297, 1322, 1330], "ζ = 1/2*": [31, 40, 46, 64, 71, 76, 84, 91, 94, 98, 103, 115, 116, 119, 137, "…", 1234, 1286, 1304, 1316, 1332], "ζ = 1": [18, 40, 45, 65, 69, 74, 80, 93, 104, 104, 107, 110, 118, 126, 136, 141, "…", 1237, 1281, 1309, 1310, 1333]}, "(0, 0, ζ)": {"ζ = 0": [0, 0, 0, 55, 78, 88, 89, 91, 102, 104, 104, 118, 119, 122, 124, 127, 147, 158, 158, "…", 1273, 1297, 1298, 1323, 1330], "ζ = 1/4*": [50, 53, 64, 72, 75, 81, 87, 93, 106, 110, 116, 121, 124, 125, 130, "…", 1277, 1293, 1316, 1318, 1339], "ζ = 1/2": [51, 60, 66, 78, 81, 83, 100, 107, 107, 111, 113, 117, 130, 139, 141, "…", 1278, 1290, 1313, 1331, 1346]}}, "density_of_states": {"bin_width_cm-1": 100, "percent_of_modes": [7, 14, 13, 11, 10, 10, 4, 7, 1, 2, 5, 7, 5, 3]}, "mean_frequency_cm-1": 537, "mean_frequency_by_element_cm-1": {"K": 107, "Al": 415, "P": 650, "O": 546}, "debye_temperature_of_the_mean_frequency_K": 1031, "widest_gap_cm-1": 75, "branch_groups": [{"branches": 69, "range_cm-1": [0, 566], "kinetic_energy_percent": {"O": 67, "P": 17}}, {"branches": 7, "range_cm-1": [573, 663], "kinetic_energy_percent": {"O": 67, "P": 21, "Al": 12}}, {"branches": 7, "range_cm-1": [715, 784], "kinetic_energy_percent": {"O": 49, "P": 49}}, {"branches": 1, "range_cm-1": [795, 807], "kinetic_energy_percent": {"P": 79, "O": 21}}, {"branches": 1, "range_cm-1": [882, 884], "kinetic_energy_percent": {"O": 83, "P": 17}}, {"branches": 23, "range_cm-1": [914, 1355], "kinetic_energy_percent": {"O": 71, "P": 29}}], "zero_point_energy_meV_per_atom": 99.9, "vibrational_free_energy_meV_per_atom": {"50 K": 100, "100 K": 98, "200 K": 91, "298 K": 78, "600 K": 8, "1000 K": -135}, "vibrational_entropy_J_per_K_mol_atoms": {"50 K": 1.2, "100 K": 4.1, "200 K": 10.2, "298 K": 15.6, "600 K": 28.4, "1000 K": 39.8}, "isochoric_heat_capacity_J_per_K_mol_atoms": {"50 K": 2.5, "100 K": 6.1, "200 K": 11.7, "298 K": 15.4, "600 K": 21.0, "1000 K": 23.3}, "isochoric_specific_heat_at_298_K_J_per_g_K": 0.725, "mean_on_site_force_constant_N_per_m": {"K": 30, "Al": 317, "P": 1061, "O": 410}, "rms_displacement_along_one_axis_at_298_K_Å": null, "rms_displacement_along_one_axis_at_0_K_Å": null, "rms_displacement_by_axis_at_298_K_Å": null}, "structure": {"cell": {"a": 16.679, "b": 12.236, "c": 5.076, "beta": 100.49}, "sites": [["K", "4i", 0.0914, 0, 0.749], ["Al", "4e", 0.25, 0.25, 0], ["P", "8j", 0.0779, 0.2237, 0.1644], ["P", "8j", 0.1907, 0.3787, 0.4703], ["O", "4g", 0, 0.2862, 0], ["O", "4i", 0.3393, 0, 0.6005], ["O", "8j", 0.0546, 0.1224, 0.2854], ["O", "8j", 0.1073, 0.3155, 0.3885], ["O", "8j", 0.1405, 0.2168, 0.9858], ["O", "8j", 0.2198, 0.37, 0.7644], ["O", "8j", 0.2498, 0.3459, 0.2949]], "relaxed_in": "r²SCAN", "starting_structure": "a measured one from the Crystallography Open Database"}, "ground_state": {"method": "r²SCAN", "program": "dft", "energy_above_hull_meV_per_atom": 0, "magnetic_order": "none"}, "notes_on_the_results": {"notes": ["The zone's boundary is listed only where a wave doubles the cell. The softest mode there has 64% of its kinetic energy on O and 30% on P. O moves furthest.", "A mode at Γ or on the zone's boundary is too soft, beside the calculation's noise, to be sure of its frequency or that it's real, so the displacements are unsettled and may be far off, and the sums at 50 to 200 K are less sure than the rest."]}, "run_times": {"this_property": ["r²SCAN single point (36 atoms, 24 k-points): 25 s on 4 vCPUs (AMD EPYC).", "r²SCAN single point, 257 runs: from 7 s (36 atoms, 24 k-points) to 48 s (72 atoms, 12 k-points) on 16 vCPUs, summing to 89 min.", "r²SCAN DFPT permittivity and Born charges with their ground state (36 atoms, 24 k-points, further k-points of its own for the field's response): 21 s on 16 vCPUs (AMD EPYC).", "phonopy, phonon spectrum and thermal properties from given force constants (36 atoms): 12 s on 4 vCPUs (AMD EPYC).", "phonopy, phonon density of states from given force constants (36 atoms): 6 s on 4 vCPUs (AMD EPYC).", "phonopy, phonon dispersion from given force constants (36 atoms): 3 s on 4 vCPUs (AMD EPYC).", "Together these used 24 vCPU-hours."]}}